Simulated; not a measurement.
{"formula": "RhCu6Zn", "space_group": "P-6m2", "property": "Bader charges", "method": {"name": "r²SCAN, with Bader's analysis of the density", "program": "our DFT code", "known_error": "In our tests on over 100 crystals, our DFT code's and VASP's mean charges of an element differed by 0.01 e in the median, and by about 0.3 e at most, in perchlorates, where our DFT code's match a calculation with all the electrons."}, "notes": ["A Bader charge is not an oxidation state: in a salt it's usually smaller, and in an alloy it also counts how the atoms share the space.", "Our own script averages the atoms' charges, and gives any maximum of the density on a bond between two like atoms of a non-metal or metalloid to those atoms.", "Electrons between the atoms, as in an electride, count as an atom's unless the density has a maximum there."], "values": {"mean_charges_e": {"Rh": -0.45, "Cu": 0.02, "Zn": 0.31}, "mean_basin_volumes_Å3": {"Rh": 15.6, "Cu": 11.5, "Zn": 11.7}}, "structure": {"cell": {"a": 5.152, "c": 4.191}, "sites": [["Rh", "1a", 0, 0, 0], ["Cu", "3j", 0.502, 0.498, 0], ["Cu", "3k", 0.8319, 0.1681, 0.5], ["Zn", "1d", "1/3", "2/3", 0.5]], "relaxed_in": "r²SCAN", "starting_structure": "a calculated one from the Alexandria database"}, "ground_state": {"method": "r²SCAN", "program": "our DFT code", "energy_above_hull_meV_per_atom": 87, "magnetic_order": "none"}, "run_times": {"this_property": ["Our DFT code, r²SCAN single point with Bader charges (8 atoms, 1,200 k-points): 41 s on 4 vCPUs (AMD EPYC)."]}}